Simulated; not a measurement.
{"formula": "BaNb4O11", "space_group": "P6_322", "property": "phonon spectrum", "method": {"name": "harmonic phonons by finite displacements in r²SCAN", "program": "Our DFT code for the forces and phonopy 4.13 for the dynamical matrices, with our own scripts for the force constants, their interpolation and the sums", "known_error": "In our tests of r²SCAN, 11 of 136 crystals with a measured structure had an imaginary mode, and in 7 crystals whose lowest mode was at 20i to 73i cm⁻¹, VASP's lay within 9 cm⁻¹ of it. Those tests had phonopy's usual interpolation, and not this one, which hasn't been tested against measurement. It's least sure for the softest sound waves, which it can make too stiff or too soft, above all in layers, chains or molecules."}, "notes": ["The force constants are from frozen waves at 4 distinct wavevectors, on a superlattice that is at least 12 Å across.", "The LO–TO splitting is from Born charges and ε∞ found by perturbation theory in our DFT code with r²SCAN.", "The zone's boundary is listed only where a wave doubles the cell.", "A negative frequency is an imaginary one.", "The remaining notes are on the crystal's structure and ground state.", "In a wide-gap oxide of Ti, V, Nb, Ta, Mo or W, the gap in r²SCAN is typically 0 to 15% below the measured edge of absorption, by our tests."], "caution": "Some of these results are doubtful; see the notes after them.", "structure": {"cell": {"a": 6.335, "c": 12.458}, "sites": [["Ba", "2c", "1/3", "2/3", 0.25], ["Nb", "2d", "1/3", "2/3", 0.75], ["Nb", "6g", 0.6474, 0, 0], ["O", "4f", "1/3", "2/3", 0.0329], ["O", "6g", 0.2405, 0, 0], ["O", "12i", 0.0716, 0.437, 0.6519]], "relaxed_in": "r²SCAN", "starting_structure": "a calculated one from the Materials Project"}, "values": {"has_imaginary_modes": true, "most_imaginary_frequency_cm-1": -37, "most_imaginary_at": "M", "highest_frequency_cm-1": 870, "optical_frequencies_at_gamma_cm-1": [42, 75, 75, 80, 80, 95, 95, 113, 113, 126, 126, 134, 144, 144, 171, 180, 189, 189, 196, 196, 198, 198, 201, 208, 208, 215, 226, 226, 230, 230, 233, 246, 261, 261, 263, 263, 275, 280, 292, 311, 311, 316, 316, 321, 321, 340, 350, 355, 356, 356, 372, 373, 373, 377, 377, 392, 407, 407, 412, 412, 417, 433, 433, 441, 442, 442, 464, 467, 472, 472, 477, 500, 502, 502, 524, 537, 542, 559, 559, 559, 560, 560, 578, 578, 589, 589, 809, 822, 822, 825, 825, 862, 870], "frequencies_at_zone_boundary_cm-1": {"M": [-37, 37, 62, 78, 81, 83, 86, 100, 103, 106, 112, 114, 126, 137, 139, 155, 156, 161, 169, 178, 184, 188, 201, 204, 204, 206, 212, 214, 215, 216, 217, 225, 233, 235, 244, 255, 256, 258, 265, 289, 290, 302, 313, 315, 320, 321, 330, 331, 339, 349, 360, 363, 363, 367, 373, 380, 389, 399, 416, 417, 417, 419, 423, 427, 430, 431, 437, 452, 452, 471, 476, 482, 483, 498, 505, 510, 520, 528, 548, 551, 554, 562, 570, 572, 574, 586, 625, 625, 733, 754, 796, 812, 818, 850, 858, 869], "L": [19, 19, 51, 51, 85, 85, 88, 88, 107, 107, 127, 127, 141, 141, 143, 143, 157, 157, 167, 167, 190, 190, 199, 199, 204, 204, 214, 214, 219, 219, 224, 224, 229, 229, 250, 250, 261, 261, 279, 279, 293, 293, 305, 305, 318, 318, 333, 333, 351, 351, 361, 361, 362, 362, 376, 376, 399, 399, 412, 412, 418, 418, 424, 424, 442, 442, 446, 446, 468, 468, 477, 477, 484, 484, 506, 506, 525, 525, 547, 547, 558, 558, 568, 568, 583, 583, 625, 625, 744, 744, 798, 798, 840, 840, 863, 863], "A": [48, 48, 57, 57, 68, 68, 91, 91, 93, 93, 104, 104, 142, 142, 143, 143, 145, 145, 179, 179, 199, 199, 201, 201, 204, 204, 214, 214, 223, 223, 230, 230, 240, 240, 247, 247, 266, 266, 293, 293, 306, 306, 308, 308, 311, 311, 330, 330, 348, 348, 357, 357, 364, 364, 367, 367, 380, 380, 399, 399, 420, 420, 429, 429, 434, 434, 439, 439, 466, 466, 482, 482, 486, 486, 496, 496, 528, 528, 553, 553, 557, 557, 559, 559, 574, 574, 593, 593, 812, 812, 822, 822, 824, 824, 866, 866]}, "dispersion_cm-1": {"(ζ, 0, 0)": {"ζ = 0": [0, 0, 0, 42, 75, 75, 80, 95, 95, 113, 113, 117, 127, 127, 134, 144, 171, 180, 189, 189, 196, 196, "…", 822, 825, 825, 854, 862, 870], "ζ = 1/4*": [36, 49, 56, 61, 75, 89, 90, 93, 100, 102, 108, 119, 129, 144, 147, "…", 818, 834, 848, 865, 869], "ζ = 1/2": [-37, 37, 62, 78, 81, 83, 86, 100, 103, 106, 112, 114, 126, 137, 139, "…", 812, 818, 850, 858, 869]}, "(ζ, ζ, 0)": {"ζ = 0": [0, 0, 0, 42, 75, 75, 80, 95, 95, 113, 113, 117, 127, 127, 134, 144, 171, 180, 189, 189, 196, 196, "…", 822, 825, 825, 854, 862, 870], "ζ = 1/3*": [29, 29, 36, 36, 58, 90, 90, 90, 93, 111, 116, 116, 121, 137, 137, 155, 155, 175, 186, 186, 197, 202, 204, 204, "…", 736, 745, 800, 800, 831, 831, 863, 863], "ζ = 1/2": [-37, 37, 62, 78, 81, 83, 86, 100, 103, 106, 112, 114, 126, 137, 139, "…", 812, 818, 850, 858, 869]}, "(0, 0, ζ)": {"ζ = 0": [0, 0, 0, 75, 75, 80, 80, 95, 95, 113, 113, 127, 127, 131, 134, 144, 144, 180, 189, 189, 196, 196, 198, 198, 201, 208, "…", 815, 822, 822, 825, 825, 862, 870], "ζ = 1/4*": [26, 29, 56, 59, 64, 75, 87, 88, 94, 95, 111, 128, 134, 137, 141, "…", 823, 824, 825, 863, 869], "ζ = 1/2": [48, 48, 57, 57, 68, 68, 91, 91, 93, 93, 104, 104, 142, 142, 143, 143, 145, 145, 179, 179, 199, 199, 201, 201, 204, 204, 214, 214, 223, 223, "…", 593, 593, 812, 812, 822, 822, 824, 824, 866, 866]}}, "density_of_states": {"bin_width_cm-1": 50, "percent_of_modes": [2, 6, 7, 8, 13, 6, 9, 8, 10, 8, 4, 8, 2, 0, 1, 1, 4, 2], "percent_imaginary": 0.3}, "mean_frequency_cm-1": null, "zero_point_energy_meV_per_atom": null, "vibrational_entropy_J_per_K_mol_atoms": null, "isochoric_heat_capacity_J_per_K_mol_atoms": null}, "ground_state": {"method": "r²SCAN", "program": "our DFT code", "energy_above_hull_meV_per_atom": 22, "magnetic_order": "none"}, "notes_on_the_results": {"notes": ["For the interpolation, each force constant, apart from the dipoles' part, which is summed by Ewald's method, is shared among its pair's periodic images, with weights that fall as the seventh power of their distance, and the shares are then adjusted to meet Born and Huang's conditions of rotational invariance and zero stress. That leaves the modes at the superlattice's own wavevectors as they were calculated.", "There are imaginary modes at 1 of the 4 wavevectors that were calculated. The lowest calculated mode is 37i cm⁻¹ at M. It has 79% of its kinetic energy on Nb and 20% on O, and moves the atoms mostly perpendicular to c. O moves furthest. So the crystal would distort at 0 K, unless zero-point motion prevents it. Heat can make such a structure stable, which harmonic phonons can't show.", "The optical frequencies at Γ are without the shift of the longitudinal modes, which takes none above the highest.", "The sums over the modes don't count as values, since they need every mode to be real. With every imaginary mode, which is 0.3% of all, taken as a real one of the same size, the sums over the zone give a mean frequency of 358 cm⁻¹, a zero-point energy of 66.6 meV per atom, and at 298 K an entropy of 20.0 and a heat capacity of 19.1 J/(K·mol of atoms). The lowest gap in the spectrum runs from 643 to 718 cm⁻¹.", "The dispersion's lines are in the reciprocal axes of the conventional cell, and run from Γ up to the wave that doubles the primitive cell. A point with * is interpolated, which is least sure for the lowest branches, and can make a real mode imaginary, or an imaginary one real. At ζ = 0 the longitudinal modes have their shift for that direction. Only the lowest and the highest modes are listed, and … stands for the rest."]}, "run_times": {"this_property": ["Our DFT code, r²SCAN single point, 82 runs: from 32 s (32 atoms, 144 k-points) to 2.7 min (64 atoms, 72 k-points) on 16 vCPUs (AMD EPYC), summing to 2.4 h.", "Our DFT code, r²SCAN DFPT permittivity and Born charges with their ground state (32 atoms, 32 k-points, further k-points of its own for the field's response): 31 s on 16 vCPUs (AMD EPYC).", "phonopy, phonon spectrum and thermal properties from given force constants (32 atoms): 6 s on 4 vCPUs (AMD EPYC).", "phonopy, phonon spectrum and thermal properties from given force constants (32 atoms): 81 s on 1 vCPU (Intel Xeon).", "phonopy, phonon density of states from given force constants (32 atoms): 18 s on 1 vCPU (Intel Xeon).", "phonopy, phonon dispersion from given force constants (32 atoms): 2 s on 1 vCPU (Intel Xeon).", "Together these used 38 vCPU-hours."]}}